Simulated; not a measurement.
{"formula": "NiF2", "space_group": "Pbcn", "property": "Bader charges", "method": {"name": "r²SCAN+U (U = 2.4 eV on Ni), with Bader's analysis of the density", "program": "our DFT code", "known_error": "In our tests on over 100 crystals, our DFT code's and VASP's mean charges of an element differed by 0.01 e in the median, and by about 0.3 e at most, in perchlorates, where our DFT code's match a calculation with all the electrons."}, "notes": ["A Bader charge is not an oxidation state: in a salt it's usually smaller, and in an alloy it also counts how the atoms share the space.", "Our own script averages the atoms' charges, and gives any maximum of the density on a bond between two like atoms of a non-metal or metalloid to those atoms.", "The remaining notes are on the crystal's structure and ground state.", "In our tests on five chlorides and bromides, the gap in r²SCAN with a U was up to 1.5 eV too narrow. We have tested no fluoride, whose gap may be several eV too narrow.", "r²SCAN+U can choose the wrong magnetic order, or give one to a crystal that really has none."], "caution": "The crystal's structure or ground state is in some doubt; see the notes after the results.", "structure": {"cell": {"a": 4.548, "b": 5.638, "c": 5.122}, "sites": [["Ni", "4c", 0, 0.1458, 0.25], ["F", "8d", 0.2354, 0.1165, 0.5816]], "relaxed_in": "r²SCAN+U (U = 2.4 eV on Ni)", "starting_structure": "a calculated one from the Alexandria database"}, "values": {"mean_charges_e": {"Ni": 1.51, "F": -0.75}, "mean_basin_volumes_Å3": {"Ni": 8.7, "F": 12.1}}, "ground_state": {"method": "r²SCAN+U", "program": "our DFT code", "energy_above_hull_meV_per_atom": 10, "magnetic_order": "antiferromagnetic"}, "notes_on_the_results": {"notes": ["The remaining notes are on the crystal's structure and ground state.", "The crystal lies 10 meV per atom above another structure of this formula, a measured one (COD 2100985) in space group P4_2/mnm."]}, "run_times": {"this_property": ["Our DFT code, r²SCAN+U single point with Bader charges (12 atoms, 300 k-points, spin-polarised): 33 s on 16 vCPUs (AMD EPYC)."]}}